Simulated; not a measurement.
{"formula": "MgGa2TeO6", "space_group": "C2/c", "property": "dielectric response", "method": {"name": "r²SCAN perturbation theory, at 0 K", "program": "dft", "known_error": "In our tests against measurements, in r²SCAN, electronic permittivities of main-group and closed-shell compounds were typically 4% too high (65 crystals), and static ones under 20 were 4% off (85, mostly measured at room temperature)."}, "notes": ["The indices and the reflectance, at normal incidence, hold well below the gap and above the vibrations, and the polarisability is by Clausius and Mossotti's relation. A single permittivity is a mean over directions, and the single index and the reflectance follow from the mean electronic permittivity. The principal indices are listed lowest first, and the birefringence is their spread.", "Tensors have x along a and y in the plane of a and b, and a Born tensor is that of the atom at its site's listed position, with a row for each direction of the field. An element's sites are numbered in the structure's order.", "The listed frequencies are harmonic, at Γ and transverse, with each degenerate set given once. Stability away from Γ wasn't calculated.", "The values leave out spin–orbit coupling.", "The remaining notes are on the crystal's structure and ground state.", "The gap in r²SCAN is typically 20 to 30% too narrow, by our tests."], "values": {"static_permittivity": 13.3, "electronic_permittivity": 4.06, "ionic_permittivity": 9.28, "refractive_index": 2.02, "principal_refractive_indices": [1.936, 2.043, 2.066], "birefringence": 0.13, "reflectance_below_the_gap": 0.113, "electronic_polarisability_Å3_per_formula_unit": 14.4, "static_permittivity_tensor": [[14.0, 0, 1.3], [0, 9.93, 0], [1.3, 0, 16.1]], "electronic_permittivity_tensor": [[4.23, 0, -0.05], [0, 3.75, 0], [-0.05, 0, 4.21]], "born_charges_e": [{"site": "Mg", "mean": 2.14, "tensor": [[1.73, 0, -0.09], [0, 2.41, 0], [-0.24, 0, 2.29]]}, {"site": "Ga", "mean": 3.02, "tensor": [[3.25, -0.13, 0.14], [-0.44, 2.7, -0.19], [0.15, 0.39, 3.12]]}, {"site": "Te", "mean": 4.82, "tensor": [[4.79, 0, -0.2], [0, 4.05, 0], [0.02, 0, 5.62]]}, {"site": "O1", "mean": -2.16, "tensor": [[-2.68, 0.9, 0.08], [0.58, -2.18, -0.17], [0.1, -0.41, -1.62]]}, {"site": "O2", "mean": -2.1, "tensor": [[-1.59, -0.04, -0.77], [-0.22, -1.71, -0.08], [-0.72, 0.17, -3.0]]}, {"site": "O3", "mean": -2.24, "tensor": [[-2.24, -0.3, 0.69], [-0.27, -2.05, -0.11], [0.58, -0.01, -2.45]]}], "infrared_active_frequencies_cm-1": [113, 139, 178, 191, 193, 208, 216, 234, 251, 276, 278, 334, 361, 379, 385, 397, 414, 452, 467, 498, 540, 599, 610, 698, 711, 717, 771], "permittivity_that_each_adds": [0.96, 0.02, 0.28, 0.56, 0.09, 0.25, 1.97, 0.18, 0.06, 0.17, 0.21, 0.24, 0.05, 0.63, 1.17, 0.71, 0.65, 0.16, 0.09, 0.07, 0.0, 0.34, 0.21, 0.08, 0.11, 0.0, 0.01], "other_optical_frequencies_cm-1": [76, 102, 110, 132, 140, 166, 171, 203, 214, 226, 229, 263, 308, 317, 334, 340, 382, 390, 422, 438, 473, 490, 510, 559, 591, 633, 671, 700, 724, 778], "highest_polar_longitudinal_frequency_cm-1": 792}, "structure": {"cell": {"a": 10.369, "b": 8.609, "c": 5.509, "beta": 103.03}, "sites": [["Mg", "4e", 0, 0.0926, 0.25], ["Ga", "8f", 0.2126, 0.4009, 0.2628], ["Te", "4e", 0, 0.7174, 0.25], ["O", "8f", 0.0994, 0.1075, 0.6406], ["O", "8f", 0.1173, 0.2358, 0.1021], ["O", "8f", 0.1658, 0.4303, 0.559]], "relaxed_in": "r²SCAN", "starting_structure": "a calculated one from the Alexandria database"}, "ground_state": {"method": "r²SCAN", "program": "dft", "energy_above_hull_meV_per_atom": 57, "magnetic_order": "none"}, "notes_on_the_results": {"notes": ["Of the 9.28 that the ions add to the mean permittivity, 1.97 comes from the vibration at 216 cm⁻¹ (kinetic energy 75% O and 17% Ga), 1.17 from that at 385 cm⁻¹ (55% O and 36% Mg) and 0.96 from that at 113 cm⁻¹ (43% Ga, 30% Te and 21% O). The polar vibrations' mean frequency, weighted by what each adds and taken over inverse squares, is 223 cm⁻¹.", "The lowest optical vibration's kinetic energy is 60% Ga, 23% O and 14% Te, and the highest one's 96% O.", "The structure's symmetry forbids piezoelectricity."]}, "run_times": {"this_property": ["r²SCAN DFPT Γ-point phonons, permittivity and Born charges with their ground state (20 atoms, 48 k-points, further k-points of its own for the field's response): 86 s on 16 vCPUs (Intel Xeon)."]}}